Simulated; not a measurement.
{"formula": "CaTi2O5", "space_group": "Pbam", "property": "point defect", "of": {"defect": "interstitial H"}, "method": {"name": "r²SCAN supercell at one k-point, searched from several starting structures in PBEsol, corrected for its size, and set against HSE06's band edges", "program": "VASP 6.6.1, with our DFT code for the band edges and the permittivity, and pydefect 0.10.1 for the correction"}, "notes": ["Charges from +1 to −1 were calculated, in a supercell of 64 atoms whose images lie 9.6 Å apart. There, at one mean-value k-point, away from Γ, VASP relaxed eleven defect structures with PBEsol, and then, with r²SCAN, the best at each charge that the defect held. A relaxation stops, often at its first step in the second functional, once it is predicted to gain under 4 meV more in the first or 8 meV in the second, and that gain is counted. One that runs out of steps may have up to 50 meV left. The size correction (after Kumagai and Oba) uses a static permittivity of 15 to 44 by axis.", "The remaining notes are on the crystal's structure and ground state.", "In a wide-gap oxide of Ti, V, Nb, Ta, Mo or W, the gap in r²SCAN is typically 0 to 15% below the measured edge of absorption, by our tests."], "structure": {"cell": {"a": 7.559, "b": 8.531, "c": 5.854}, "sites": [["Ca", "4g", 0.1362, 0.3353, 0], ["Ti", "4e", 0, 0, 0.2407], ["Ti", "4h", 0.1152, 0.6424, 0.5], ["O", "4f", 0, 0.5, 0.2871], ["O", "4g", 0.1566, 0.0564, 0], ["O", "4h", 0.1585, 0.0742, 0.5], ["O", "8i", 0.1046, 0.7946, 0.2606]], "relaxed_in": "r²SCAN", "starting_structure": "a guess, made by putting other elements into another crystal's structure, and relaxing or resizing it with learned potentials"}, "values": {"host_band_gap_eV": 4.29, "stable_charges": [1, 0, -1], "transition_levels": [{"charges": "+1/0", "above_valence_band_eV": 3.69, "below_conduction_band_eV": 0.6, "kind": "electron localised at the defect"}, {"charges": "0/-1", "above_valence_band_eV": 3.79, "below_conduction_band_eV": 0.5}], "formation_energy_with_fermi_level_at_valence_band_top_eV": {"+1": -1.93, "0": 1.76, "-1": 5.55}, "formation_energy_with_fermi_level_in_mid_gap_eV": 0.21, "growth_for_these_energies": {"favours_the_defect": "most", "chemical_potentials_from_elements_at_0_K_eV": {"H": -0.71}, "in_equilibrium_with": ["H₂ gas at 1000 K and 1 bar"]}, "unpaired_electrons": {"+1": 0, "0": 1, "-1": 0}, "capture_of_a_carrier": {"charge_before": 0, "captures": "hole", "zero_phonon_line_eV": 3.69, "relaxation_energy_eV": 0.65, "mean_phonon_energy_meV": 83, "huang_rhys_factor": 7.8, "classical_barrier_to_nonradiative_capture_eV": 3.58, "emission_peak_if_radiative_eV": 3.05, "emission_width_at_300_K_eV": 0.57}}, "ground_state": {"method": "r²SCAN", "program": "our DFT code", "energy_above_hull_meV_per_atom": 0, "magnetic_order": "none"}, "notes_on_the_results": {"notes": ["Aligned by the mean electrostatic potential, HSE06's valence-band top lies 0.66 eV below r²SCAN's, and its conduction-band bottom 0.56 eV above r²SCAN's, whose gap is 3.07 eV with the supercell's settings. Unless it is said below, a deep level stays put while those edges move, so its depth changes by that edge's shift.", "At the level (+1/0) the electron is localised on and around one Ti (one with 6 O neighbours). Its energy is taken from the orbital that it fills, in the distorted cell with that orbital empty, since r²SCAN would spread it out, and moves with the conduction-band bottom from r²SCAN to HSE06.", "At a charge of +1, it has 1 O at 1.00 Å. At a charge of −1, it has 2 Ti at 1.90 to 2.02 Å and 1 O at 2.24 Å. At a charge of 0 the defect has the localised electron. 39% of its orbital is on one Ti, with 33% on another Ti nearby. The first Ti's 6 bonds to O, of 1.90 to 2.04 Å, change by between −0.01 and +0.08 Å.", "At a charge of 0 the defect can capture a hole from the valence-band top, which frees 3.69 eV. The atoms then move, by 1.1 amu^½ Å in mass-weighted distance, and give 0.65 eV to phonons, so the emission peaks at 3.05 eV. Of that relaxation, 0.33 eV is the correction for the cell's size, mostly for the ions' polarisation beyond it. The motion and its forces are only those within the cell. By the forces that set off that motion, the phonons' mean energy is 83 meV, and so the Huang–Rhys factor is 7.8. That makes the band 0.55 eV wide at half its height in the cold, and 0.57 eV at 300 K. The two states' parabolas cross 3.6 eV up, which is the classical barrier to capture without light. Any error in HSE06's gap passes into these energies. Stiff modes rule the phonons' mean energy, so the Huang–Rhys factor is a lower bound. The hole is taken from its band's edge, though by this method it first traps itself in this crystal, by 0.72 eV, which would lower the zero-phonon line by as much. In our tests in GaN, this method's emission peaks were 0.15 to 0.9 eV too low.", "By this method an electron also traps itself in the perfect crystal, by 0.43 eV, so no more than the rest of its depth binds it to the defect.", "H₂ is taken as no richer than at 1000 K and 1 bar, and all else is at 0 K. Steam and hydrogen's other gaseous compounds are counted only as solids at 0 K, so in a crystal that hydrogen reduces easily the true formation energy is higher. With the Fermi level less than 1.93 eV above the valence-band top its energy is below zero, so it would form until it had pushed the Fermi level back.", "By this method, the last electron at a charge of −1 is bound hardly more deeply, if at all, than one that traps itself in the perfect crystal, which gains 0.43 eV with its self-interaction avoided. So it may belong or pass to the host, and that charge may not be stable. The charge 0 is stable by only 0.05 eV, which is within this method's error, so it may not be stable at all. Only its likeliest places were calculated, so a lower one may have been missed. Only the nearest neighbours are listed, so longer bonds may be left out. In such a compound of Ti, HSE06's gap may be too wide as well as too narrow, and the levels' depths err with it. The edges' error also passes into the formation energies of charged states, and of those with a shallow or localised carrier."], "on_the_method": {"known_error": "This sort of defect wasn't checked systematically, but donors' levels deeper than 0.1 eV were 0.4 eV from measured ones on average, and anion vacancies' 0.6 eV; formation energies were 0.5 eV off for Schottky and Frenkel pairs, nearly all in halides, and a like calculation of neutral oxygen vacancies was 0.8 eV off."}}, "run_times": {"this_property": ["Our DFT code, r²SCAN single point (32 atoms, 24 k-points): 18 s on 4 vCPUs (AMD EPYC).", "Our DFT code, HSE06 single point with band energies (32 atoms, 16 k-points, bands at 4 k-points): 3.1 min on 16 vCPUs (AMD EPYC).", "Our DFT code, r²SCAN single point with band energies (32 atoms, 54 k-points, bands at 4 k-points): 24 s on 4 vCPUs (AMD EPYC).", "Our DFT code, r²SCAN DFPT Γ-point phonons, permittivity and Born charges with their ground state (32 atoms, 24 k-points, further k-points of its own for the field's response): 92 s on 16 vCPUs (AMD EPYC).", "pydefect, finite-size charge corrections, 19 runs: 2 to 4 s each on 4 vCPUs (Intel Xeon), summing to 44 s.", "Its runs, timed or not, include those on the perfect crystal, and any on an element, but not those behind its hull of competing phases."]}}